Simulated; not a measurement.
{"formula": "La5Zn4Ge", "space_group": "P4/mmm", "property": "electric field gradients and quadrupole couplings", "method": {"name": "r²SCAN", "program": "dft", "known_error": "In our tests on 74 crystals, 83 quadrupole couplings of various elements lay typically 10% from the measured ones, and within 25% four times in five, though small ones can be far off."}, "notes": ["The gradients are for atoms at rest. Vzz is the tensor's principal value of largest size. A coupling is the size of eQVzz/h, for the isotope's tabulated quadrupole moment Q (Stone, IAEA, INDC(NDS)-0833, 2021). A site's number counts its element's sites in the structure's order."], "caution": "Some of these results are doubtful; see the notes after them.", "structure": {"cell": {"a": 3.828, "c": 18.171}, "sites": [["La", "1a", 0, 0, 0], ["La", "2g", 0, 0, 0.202], ["La", "2g", 0, 0, 0.4108], ["Zn", "2h", 0.5, 0.5, 0.1028], ["Zn", "2h", 0.5, 0.5, 0.2992], ["Ge", "1d", 0.5, 0.5, 0.5]], "relaxed_in": "r²SCAN", "starting_structure": "a calculated one from the Alexandria database"}, "values": {"sites": {"La1": {"Vzz_1e21_V_per_m2": 2.57, "asymmetry": 0.0, "Vzz_axis": "along c (towards a neighbouring La)", "isotope": "139La", "quadrupole_coupling_size_MHz": 12.8, "highest_NQR_line_MHz": 2.74}, "La2": {"Vzz_1e21_V_per_m2": 1.3, "asymmetry": 0.0, "Vzz_axis": "along c", "isotope": "139La", "quadrupole_coupling_size_MHz": 6.47, "highest_NQR_line_MHz": 1.39}, "La3": {"Vzz_1e21_V_per_m2": 9.68, "asymmetry": 0.0, "Vzz_axis": "along c (towards a neighbouring La)", "isotope": "139La", "quadrupole_coupling_size_MHz": 48.2, "highest_NQR_line_MHz": 10.3}, "Zn1": {"Vzz_1e21_V_per_m2": -0.51, "asymmetry": 0.0, "isotope": "67Zn", "quadrupole_coupling_size_MHz": 1.51, "highest_NQR_line_MHz": 0.453}, "Zn2": {"Vzz_1e21_V_per_m2": 1.7, "asymmetry": 0.0, "isotope": "67Zn", "quadrupole_coupling_size_MHz": 5.02, "highest_NQR_line_MHz": 1.51}, "Ge": {"Vzz_1e21_V_per_m2": 5.23, "asymmetry": 0.0, "isotope": "73Ge", "quadrupole_coupling_size_MHz": 24.8, "highest_NQR_line_MHz": 4.13}}}, "ground_state": {"method": "r²SCAN", "program": "dft", "energy_above_hull_meV_per_atom": 72, "magnetic_order": "none"}, "notes_on_the_results": {"notes": ["At Zn1, Zn2 and Ge, a coarser mesh of k-points may change the gradient by up to a quarter, or by 0.04 × 10²¹ V/m² where it is small."]}, "run_times": {"this_property": ["r²SCAN single point with electric field gradients, 2 runs (10 atoms): 17 s (864 k-points) and 27 s (1,452 k-points) on 16 vCPUs (Intel Xeon)."]}}